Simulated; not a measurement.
{"formula": "HfCo2Sn2", "space_group": "Pmmn", "property": "relaxed structure and formation energy", "method": {"name": "r²SCAN", "program": "dft", "known_error": "On magnetic metals in our tests, it missed measured formation enthalpies by 0.08 eV per atom and volumes by 2% on average. Its competing phases and elements may have used any of our builds. Put on one zero, their energies agreed within 0.13 meV per atom in nine of ten, but about one magnetic run in fifty ended in another state."}, "notes": ["A learned potential took the relaxation's first steps, and DFT finished it. No distortion of lower symmetry was looked for, except any that an order of spins or orbitals brings, so the crystal may be unstable against one.", "The values with spin–orbit coupling rest on a further run, with no atom moved and the spins started along c. All the others leave it out.", "The hull is built from a list of measured and predicted phases of these elements, in the same method. Most of those were relaxed by a learned potential and then loosely by DFT, which in a few left the potential's cell as it was.", "In our tests the cohesive energies of 22 transition metals missed by 0.4 eV per atom on average, and a compound carries its elements' errors in proportion.", "The states at the Fermi level are averaged over about 0.1 eV.", "A label such as Co1 counts that element's sites, in the structure's order.", "The formation energy is relative to hcp Hf, ferromagnetic fcc Co (lower in r²SCAN than its usual form) and grey Sn.", "Our list of phases has no other structure of this formula, so none was compared.", "r²SCAN puts the magnetic metals Cr, Fe and Co too low in energy beside many of their compounds, so one that has been made can seem unstable, most of all where that element is among its competing phases. In our tests, the formation energies of CoSb, Co₂P, Zr₂Co, HfCo₂, FeGe, FeSi and Cr₃Si lay about 0.1 to 0.2 eV per atom above measured ones, but those of Pt's alloys with Cr or Fe (CrPt₃, FePt, FePt₃ and Fe₃Pt) lay about as far below. r²SCAN puts grey tin, the reference for Sn, about 0.1 eV per atom too far below white tin, the metal (against the real difference in Mehl et al., arXiv:2010.07168). So a metal's formation energy can be about 0.1 eV too high for each Sn atom, as our fit to measured intermetallics also finds, with a wide scatter. That changes its energy above the hull only where elemental Sn is a competing phase.", "r²SCAN can give a metal moments that are too large, or that the real one lacks, and can choose the wrong order."], "caution": "Some of these results are doubtful; see the notes after them.", "values": {"formation_energy_eV_per_atom": -0.22, "energy_above_hull_meV_per_atom": 92, "cohesive_energy_eV_per_atom": 4.69, "band_gap_eV": 0.0, "states_at_fermi_level_per_eV_per_atom": 0.27, "unenhanced_sommerfeld_coefficient_mJ_per_K2_per_mol_of_atoms": 0.65, "density_g_per_cm3": 10.17, "volume_Å3_per_atom": 17.42, "magnetic_order": "ferromagnetic", "kind_of_order_is_decided_in_this_method": false, "net_moment_μB_per_formula_unit": 0.7, "formation_energy_with_spin_orbit_eV_per_atom": -0.22, "band_gap_with_spin_orbit_eV": 0.0, "states_at_fermi_level_with_spin_orbit_per_eV_per_atom": 0.28, "dimensions_of_bonding": 3, "is_polar": false, "nearest_neighbours_Å": {"Co–Sn": 2.61, "Hf–Co": 2.63}, "neighbours": {"Hf": "6 Co (2 at 2.63, 2 at 2.66 and 2 at 2.70 Å) and 6 Sn (1 at 3.01, 4 at 3.07 and 1 at 3.15 Å)", "Co1": "6 Sn (2 at 2.61, 2 at 2.67 and 2 at 2.71 Å), 2 Hf at 2.63 Å and 1 Co at 3.05 Å", "Co2": "4 Hf (2 at 2.66 and 2 at 2.70 Å), 4 Sn (2 at 2.67 and 2 at 2.69 Å) and 5 Co (1 at 3.05 and 4 at 3.07 Å)", "Sn1": "4 Co (2 at 2.67 and 2 at 2.71 Å), 1 Hf at 3.01 Å and 5 Sn (4 at 3.07 and 1 at 3.11 Å)", "Sn2": "6 Co (2 at 2.61, 2 at 2.67 and 2 at 2.69 Å), 5 Hf (4 at 3.07 and 1 at 3.15 Å) and 1 Sn at 3.11 Å"}, "lowest_mixture_of_other_formulas": [{"formula": "Co2HfSn", "space_group": "Fm-3m", "share_of_atoms": 0.8, "formation_energy_eV_per_atom": -0.39, "structure_is_from": "the Materials Project"}, {"formula": "Sn", "share_of_atoms": 0.2}], "energy_above_that_mixture_meV_per_atom": 92}, "structure": {"origin_choice": 2, "cell": {"a": 4.309, "b": 4.365, "c": 9.263}, "sites": [["Hf", "2a", 0.25, 0.25, 0.1699], ["Co", "2b", 0.25, 0.75, 0.3284], ["Co", "2b", 0.25, 0.75, 0.9991], ["Sn", "2a", 0.25, 0.25, 0.4945], ["Sn", "2a", 0.25, 0.25, 0.8298]], "relaxed_in": "r²SCAN", "before_relaxation": {"source": "a calculated one from the Alexandria database", "space_group": "Pmmn", "origin_choice": 2, "cell": {"a": 4.351, "b": 4.379, "c": 9.31}, "sites": [["Hf", "2a", 0.25, 0.25, 0.1695], ["Co", "2b", 0.25, 0.75, 0.3265], ["Co", "2b", 0.25, 0.75, 0.9992], ["Sn", "2a", 0.25, 0.25, 0.4945], ["Sn", "2a", 0.25, 0.25, 0.829]]}}, "notes_on_the_results": {"notes": ["The magnetic order is undecided, since the lowest states are too close to rank with confidence.", "Its electrons could fill whole bands, but these overlap the next by at least 1.59 eV."]}, "run_times": {"relaxation_and_ground_state": ["The learned potential PET-OMat, first guess at the structure, which DFT may not use (10 atoms): 8 s on 4 vCPUs (AMD EPYC).", "r²SCAN single point, 9 runs (10 atoms): from 12 s (196 k-points, light settings) to 48 s (196 k-points, spin-polarised, light settings) on 4 vCPUs (AMD EPYC), summing to 3.8 min.", "r²SCAN single point, 11 runs (spin-polarised): from 19 s (10 atoms, 504 k-points) to 52 s (40 atoms, 48 k-points, light settings) on 16 vCPUs (AMD EPYC), summing to 5.4 min.", "r²SCAN relaxation, 2 runs (spin-polarised): 21 s (10 atoms, 216 k-points, 5 steps) and 45 s (20 atoms, 252 k-points, 4 steps) on 16 vCPUs (AMD EPYC).", "r²SCAN single point with band energies (10 atoms, 504 k-points, bands at 246 k-points, spin-polarised): 30 s on 16 vCPUs (AMD EPYC).", "r²SCAN single point with density of states (10 atoms, 120 k-points, 960-point k-mesh for the density of states, spin-polarised): 26 s on 16 vCPUs (AMD EPYC).", "r²SCAN+SOC single point with density of states (10 atoms, 120 k-points, 960-point k-mesh for the density of states): 59 s on 16 vCPUs (AMD EPYC).", "Together these used 2.5 vCPU-hours."]}}